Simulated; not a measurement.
{"property": "segregation of a dopant, solute or vacancy to a planar fault", "host": "Ir", "host_structure": "fcc", "fault": "intrinsic stacking fault on (1 1 1)", "guest": "Au on a site of Ir", "series": ["Guests on sites of Ir at the intrinsic stacking fault on (1 1 1) in fcc Ir"], "definition": "A segregation energy is that of the cell with the guest at a site, less that with it at the reference, 12.2 Å from the fault's middle. A negative one means that the fault binds the guest.", "method": "r²SCAN, with plane waves and PAW, in a fixed periodic cell of 132 sites, in which the faults lie 24 Å apart and the guest 9.4 Å from its images. The learned potential PET-MAD, which knows no charge, relaxed 15 starts, with the guest or its neighbours pushed off each site. r²SCAN relaxed every atom, from each ideal site, keeping each start's symmetry. The plane waves faded out smoothly about a cutoff of 570 eV, with Gaussian smearing of 0.2 eV, and energies are taken to zero width. It was relaxed on 4×4×1 k-points, and its energy is on 7×7×2. The DFT code's search for lower electronic states ran on each final structure, on the coarser mesh, and included magnetic ones. PBEsol and RPBE repeated the main sites as single points on r²SCAN's structures, at 330 and 330 eV. The structures were scaled by 0.996 for PBEsol and 1.011 for RPBE, which brings the pure host to that functional's own volume. There is no spin–orbit coupling, and no vibration or temperature. Neighbours are listed out to 3.32 Å, or to 1.22 times the nearest one's distance if that is more.", "known_errors": "No segregation energy has been checked directly. The changes that they imply in an intrinsic fault's energy missed their check against four measured alloys of Cu and Ag, with 5 to 10% of solute: all fell, as measured, but the median error was 75% (8 mJ/m²), and the three of Cu fell too far. Wider or longer cells, or denser k-meshes, moved the energies of ten substitutional solutes in nonmagnetic elemental metals by 0.005 eV (5%) on average, and at most by 0.02. Larger cells weren't tried in compounds. A search with three times the starts and no symmetry changed one of 13 cases drawn at random, none of them an interstitial, by over 0.01 eV. That was Ni in TiN, by 0.06, which can leave its site in several directions. A metal's expansion is an estimate, corrected by the finer mesh's stress and a guessed stiffness, and can differ by 0.05 Å from its relaxed structure's.", "segregation_energy_on_the_site_nearest_the_fault's_middle_eV": {"r2SCAN": -0.169, "PBEsol": -0.144, "RPBE": -0.144}, "agreement": "The methods agree on the sign. They span 0.025, or 16% of their mean size.", "sites": [{"height_ang": -1.12, "segregation_energy_eV": {"r2SCAN": -0.169, "PBEsol": -0.144, "RPBE": -0.144}, "r2SCAN": {"without_the_guest": {"stacking": "hexagonal", "neighbours_ang": "9 Ir at 2.718, 3 Ir at 2.741", "bader_charge_e": -0.02}, "neighbours_ang": "9 Ir at 2.762, 3 Ir at 2.787", "move_off_the_site_ang": 0.0, "bader_charge_e": -0.12, "segregation_on_the_coarser_mesh_eV": -0.205}}, {"height_ang": -3.34, "segregation_energy_eV": {"r2SCAN": 0.034, "PBEsol": 0.036, "RPBE": 0.034}, "r2SCAN": {"without_the_guest": {"stacking": "cubic", "neighbours_ang": "6 Ir at 2.715, 6 Ir at 2.719", "bader_charge_e": 0.02}, "neighbours_ang": "9 Ir at 2.756, 3 Ir at 2.775", "move_off_the_site_ang": 0.02, "bader_charge_e": -0.1, "segregation_on_the_coarser_mesh_eV": 0.0}}, {"height_ang": -5.55, "segregation_energy_eV": {"r2SCAN": 0.031}, "r2SCAN": {"without_the_guest": {"stacking": "cubic", "neighbours_ang": "3 Ir at 2.713, 9 Ir at 2.720", "bader_charge_e": 0.0}, "neighbours_ang": "6 Ir at 2.760, 6 Ir at 2.768", "move_off_the_site_ang": 0.0, "bader_charge_e": -0.12, "segregation_on_the_coarser_mesh_eV": 0.0}}, {"height_ang": -10.0, "segregation_energy_eV": {"r2SCAN": -0.005}, "r2SCAN": {"without_the_guest": {"stacking": "cubic", "neighbours_ang": "12 Ir at 2.719", "bader_charge_e": 0.0}, "neighbours_ang": "6 Ir at 2.760, 6 Ir at 2.768", "move_off_the_site_ang": 0.0, "bader_charge_e": -0.12, "segregation_on_the_coarser_mesh_eV": -0.031}}, {"height_ang": -12.22, "role": "the reference", "stands_at_eV": 0.0, "r2SCAN": {"without_the_guest": {"stacking": "cubic", "neighbours_ang": "12 Ir at 2.719", "bader_charge_e": 0.0}, "neighbours_ang": "6 Ir at 2.760, 6 Ir at 2.768", "move_off_the_site_ang": 0.0, "bader_charge_e": -0.12}}], "change_in_the_fault's_energy_for_each_percent_of_those_sites_mJ_per_m2": {"about": "It's an estimate for dilute guests spread at random, with no segregation. One part sums the energies on the 6 atomic planes of Ir nearest the fault, and is uncertain by about 0.8, from the reference alone. The other is from the clean fault's energies in the DFT code under biaxial strains of ±2%, as each per cent changes the lattice by +0.069%, taken as alike along all axes.", "r2SCAN": -6.4, "its_parts": {"from_the_sites": -5.2, "from_the_lattice": -1.1}}, "relaxation_volume_at_the_reference_from_the_cell's_pressure_r2SCAN_ang3": 2.9, "clean_fault_r2SCAN": {"energy_mJ_per_m2": 437, "expansion_along_the_normal_ang": 0.01, "volume_for_each_site_ang3": 14.22}, "perfect_crystal_r2SCAN": {"space_group": "Fm-3m (225)", "unstrained_cell_to_which_the_indices_refer": {"a_ang": 3.845, "b_ang": 3.845, "c_ang": 3.845, "alpha": 90.0, "beta": 90.0, "gamma": 90.0}, "bulk_modulus_at_fixed_shape_and_sites_GPa": 377}, "structures_r2SCAN": {"about": "The atoms are those nearest the guest, in Å from it, with z along the fault's normal.", "cell_ang": [[8.157, -4.709, 0.0], [0.0, 9.419, 0.0], [0.0, 0.0, 24.431]], "at_a_height_of_-1.12_ang": ["Au 0.000 0.000 0.000", "Ir 1.376 2.394 0.000", "Ir 2.761 -0.005 0.000", "Ir -1.385 -2.388 0.000", "Ir 1.385 -2.388 0.000", "Ir -2.761 -0.005 0.000", "Ir -1.376 2.394 0.000", "Ir 1.383 0.798 -2.256", "Ir 0.000 -1.597 -2.256", "Ir -1.383 0.798 -2.256", "Ir 1.380 0.797 2.286", "Ir 0.000 -1.593 2.286", "Ir -1.380 0.797 2.286", "Ir -2.709 -1.564 -2.212", "Ir 2.709 -1.564 -2.212", "Ir 0.000 3.128 -2.212", "Ir -2.709 -1.564 2.243", "Ir 2.709 -1.564 2.243", "Ir 0.000 3.128 2.243", "Ir 0.000 0.000 4.455", "Ir -1.361 -0.785 -4.436", "Ir 0.000 1.571 -4.436", "Ir 1.361 -0.785 -4.436", "Ir 4.077 2.354 0.001", "Ir 0.000 -4.707 0.001", "Ir -4.077 2.354 0.001", "Ir 1.359 -3.926 -2.221", "Ir -2.721 3.140 -2.221", "Ir 1.361 -3.925 2.253", "Ir -2.718 3.141 2.253"], "at_the_reference": ["Au 0.000 0.000 0.000", "Ir 1.380 2.390 0.000", "Ir 2.760 0.000 0.000", "Ir -1.380 -2.390 0.000", "Ir 1.380 -2.390 0.000", "Ir -2.760 0.000 0.000", "Ir -1.380 2.390 0.000", "Ir 1.381 0.797 -2.263", "Ir -1.381 -0.797 2.263", "Ir 1.381 -0.797 2.263", "Ir 0.000 -1.594 -2.263", "Ir 0.000 1.594 2.263", "Ir -1.381 0.797 -2.263", "Ir 2.711 1.565 2.216", "Ir -2.711 -1.565 -2.216", "Ir 0.000 -3.130 2.216", "Ir 2.711 -1.565 -2.216", "Ir -2.711 1.565 2.216", "Ir 0.000 3.130 -2.216", "Ir 4.078 2.355 0.000", "Ir 0.000 4.709 0.000", "Ir 4.078 -2.355 0.000", "Ir 2.722 -3.140 2.225", "Ir 1.358 -3.927 -2.225", "Ir -1.358 3.927 2.225", "Ir -2.722 3.140 -2.225", "Ir 1.361 0.786 4.449", "Ir -1.361 -0.786 -4.449", "Ir 0.000 -1.572 4.449", "Ir 1.361 -0.786 -4.449"]}, "run_times": ["r²SCAN relaxation of the perfect crystal, in the DFT code (1 atoms): 14 s on 8 vCPUs (AMD EPYC).", "r²SCAN relaxation of a fault, with single points of it and of the perfect crystal, in the DFT code, in which at least one calculation stopped for want of memory (11 atoms): 489 s on 16 vCPUs (AMD EPYC).", "a search of a guest's sites and forms on the learned potential PET-MAD (132 atoms): 53 s on 16 vCPUs (AMD EPYC).", "r²SCAN runs of the wide cell without a guest, in the DFT code, 2 runs (132 atoms): 134 to 470 s each on 16 vCPUs (AMD EPYC).", "r²SCAN relaxation and single point of a guest at one site, in the DFT code, 5 runs (132 atoms): 2,338 to 4,016 s each on 16 vCPUs (AMD EPYC, Intel Xeon).", "PBEsol search for the perfect crystal's volume, in the DFT code (1 atoms): 5 s on 8 vCPUs (AMD EPYC).", "PBEsol single points on r²SCAN's structures, in the DFT code, 3 runs (132 atoms): 399 to 1,015 s each on 16 vCPUs (AMD EPYC, Intel Xeon).", "RPBE search for the perfect crystal's volume, in the DFT code (1 atoms): 4 s on 8 vCPUs (AMD EPYC).", "RPBE single points on r²SCAN's structures, in the DFT code, 3 runs (132 atoms): 401 to 788 s each on 16 vCPUs (AMD EPYC, Intel Xeon)."]}